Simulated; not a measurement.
{"material": "amorphous Si₇₅Y₂₅ oxynitride with 40% N", "nominal_atomic_percent": {"N": 24.39, "O": 36.59, "Si": 29.27, "Y": 9.76}, "how_its_cells_were_made": "The learned potential PET-MAD-S 1.6 cooled 6 melts of about 102 atoms (starting temperature 3600 to 4100 K) at 79 to 91 K/ps, with its pressure corrected to DFT's, to 45% of their starting temperature, and then to 300 K in a few ps. VASP, in r²SCAN+rVV10 without spin, then relaxed each glass's atoms and volume at 0 K. Springs kept the hot anions from pairing. So fast a quench leaves more disorder than a real glass has, and the composition may really crystallise or unmix.", "cell": "Number 2 of 6. One cell's values scatter about the glass's.", "atoms_in_the_cell": {"N": 26, "O": 38, "Si": 31, "Y": 10}, "structure": {"method": "A learned potential's quench, last relaxed in r²SCAN+rVV10 by our DFT code.", "cubic_cell_side_angstrom": 11.121, "positions_angstrom": {"N": [[8.83, 2.11, 8.58], [3.98, 8.65, 2.23], [7.07, 10.42, 1.78], [9.94, 11.01, 1.32], [4.82, 6.16, 3.35], [7.31, 9.8, 8.35], [1.05, 5.71, 8.67], [0.97, 3.26, 9.25], [2.78, 1.88, 7.24], [10.49, 10.51, 4.02], [8.35, 3.94, 10.74], [1.37, 1.24, 4.82], [1.65, 10.18, 8.42], [5.66, 2.91, 11.01], [0.54, 1.5, 2.29], [5.93, 8.88, 10.61], [2.99, 8.59, 10.62], [0.84, 3.64, 6.43], [4.47, 7.0, 8.89], [8.04, 7.28, 9.25], [3.4, 4.59, 10.06], [0.03, 0.98, 7.23], [7.83, 1.2, 0.07], [4.47, 6.55, 0.64], [4.46, 9.66, 8.41], [3.56, 10.63, 6.2]], "O": [[1.2, 3.74, 3.72], [10.12, 9.58, 7.88], [6.46, 4.97, 1.34], [6.12, 10.17, 6.08], [7.34, 4.42, 7.55], [8.66, 0.03, 6.49], [8.82, 1.39, 3.26], [3.24, 1.99, 10.97], [8.56, 9.55, 10.76], [6.03, 5.29, 9.88], [2.19, 9.95, 3.65], [10.57, 5.35, 4.87], [3.33, 2.36, 3.37], [2.6, 8.13, 6.93], [3.69, 0.16, 1.62], [1.03, 5.04, 0.28], [8.78, 4.56, 3.05], [5.36, 0.9, 7.74], [9.06, 2.65, 6.23], [7.05, 8.75, 3.91], [6.9, 6.35, 5.24], [4.77, 5.53, 6.2], [9.88, 4.57, 7.98], [1.93, 7.17, 1.68], [9.0, 7.11, 3.86], [4.83, 10.52, 3.84], [5.96, 1.79, 2.89], [1.99, 5.82, 5.2], [10.95, 7.31, 11.11], [0.96, 0.16, 10.88], [3.94, 4.1, 1.54], [4.92, 1.71, 5.35], [10.33, 2.15, 10.98], [8.35, 8.37, 6.2], [4.52, 8.23, 5.16], [5.65, 3.9, 4.25], [0.9, 9.83, 5.94], [10.83, 6.06, 2.35]], "Si": [[1.66, 2.2, 3.43], [4.9, 5.39, 1.86], [1.67, 4.65, 9.93], [0.89, 4.64, 5.03], [0.36, 10.4, 7.34], [8.59, 9.65, 7.21], [4.11, 1.11, 6.63], [5.84, 10.45, 7.74], [5.5, 5.48, 4.76], [4.03, 3.35, 0.05], [9.45, 1.34, 7.15], [8.35, 10.82, 0.71], [4.86, 2.47, 3.92], [10.2, 0.54, 2.9], [4.51, 5.9, 10.14], [0.41, 4.24, 7.99], [3.59, 10.21, 2.75], [0.91, 10.68, 4.54], [8.81, 2.28, 10.32], [0.6, 6.39, 1.08], [8.62, 3.52, 7.58], [1.31, 1.95, 6.39], [7.83, 7.67, 4.79], [7.45, 8.79, 9.79], [3.31, 7.81, 0.94], [2.98, 9.6, 7.47], [4.72, 9.78, 5.31], [9.75, 5.71, 3.52], [11.1, 1.01, 0.72], [6.7, 4.21, 10.91], [4.5, 8.56, 9.7]], "Y": [[2.05, 1.34, 9.33], [2.92, 6.14, 7.32], [7.22, 11.04, 3.89], [7.81, 2.98, 2.14], [5.53, 0.75, 0.62], [2.94, 7.44, 4.03], [9.6, 5.93, 9.83], [6.21, 8.36, 1.81], [6.52, 6.34, 7.74], [0.87, 9.2, 10.31]]}}, "density": {"method": "The volume that VASP's r²SCAN+rVV10 gave after the learned potential's quench.", "known_error": "It was 4% from the measured density (root mean square) in 45 oxide glasses and dense films.", "g_per_cm3": 3.3}, "thermal_conductivity": {"method": "Calculated by the harmonic theory of Allen and Feldman, in r²SCAN+rVV10 without spin, by our plane-wave PAW DFT code. That relaxed the cell's atoms again at its volume, to 0.003 eV/Å, and found its force constants by perturbation theory, at 500 eV and Γ. They were interpolated to 4×4×4 wavevectors, with the long-ranged forces of the Born charges. A mode's diffusivity sums its couplings to the others by the heat flux, and we gave that sum's delta function a Gaussian's standard deviation of 1.4 meV, which is four spacings of the lower half of the modes. The modes have Bose–Einstein statistics, and the structure is frozen at every temperature. Anharmonicity, the long free paths of sound waves, any electrons' heat and a film's interfaces are left out.", "known_error": "It usually reads low, and it failed its check on films. For about 55 bulk oxide glasses at room temperature, it gave a median 0.8 of the measured value, and 0.65 to 1.1 for eight in ten. About a quarter of those were measured as diffusivities, which we multiplied by our own heat capacities. For 19 oxide and nitride films the median was 0.8 too, but that range was 0.5 to 1.6, and it predicted the changes between one laboratory's films no better than assuming none. In–Zn and In–Ga–Zn oxides read 0.45 to 0.75, and no oxide of Hf or Zr could be checked. Other temperatures are nearly unchecked, and the cold values can be much lower still, as Si₃N₄'s was at 100 K.", "at_300_k_w_per_m_k": 0.806, "along_x_y_and_z_at_300_k_w_per_m_k": [0.826, 0.794, 0.799], "by_temperature_w_per_m_k": {"100 K": 0.37, "150 K": 0.531, "200 K": 0.65, "250 K": 0.739, "300 K": 0.806, "400 K": 0.9, "500 K": 0.958, "600 K": 0.995}}, "dielectric_response": {"method": "Perturbation theory in r²SCAN+rVV10 by our DFT code, on a shifted 2×2×2 mesh, with the ions' part from the harmonic modes at Γ. One soft mode can dominate that part in a cell.", "known_error": "These weren't themselves checked against measurements. In 356 oxide cells both constants were a median 2% above those of a method in VASP, whose static constant erred by about 25% against measured oxides. That one was 1.6 to 1.8 times too high for five of nine films with much La or Zr, and only 0.4 to 0.6 of the four highest measured constants, those of Nb₂O₅, SrTa₂O₆, LaLuO₃ and a bismuth borate.", "electronic_dielectric_constant": 3.29, "static_dielectric_constant": 9.0, "mean_born_charges_e": {"N": -2.31, "O": -1.96, "Si": 3.18, "Y": 3.59}}, "run_times": ["r²SCAN+rVV10 relaxation, perturbation theory with a field and Allen–Feldman sums in our DFT code (105 atoms): 502 s on 16 vCPUs (AMD EPYC)."]}